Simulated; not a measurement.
{"formula": "La4CSeS2", "space_group": "P2/m", "property": "orbital make-up of the electronic states", "method": {"name": "r²SCAN+rVV10, with Löwdin's projections of the states", "program": "our DFT code", "known_error": "In our tests on 61 crystals, our DFT code and VASP agreed within 0.05 eV on a centre and 1 point on a share nine times in ten, but another choice of orbitals often changes a share by 10 to 60% of itself, and typically moves a centre by 0.1 eV, or by 0.3 for an early metal's d and 0.7 for a metal's p."}, "notes": ["Our DFT code projects the states on free atoms' orbitals, made orthogonal by Löwdin's method, and our own script averages over energy, so counts and shares are approximate.", "A shell's centre is the mean energy of the middle 80% of its filled states, over all its element's atoms, and its marks are the means around their 10% and 90% points. Its count includes its share of the bonds, so a formally empty shell has one too.", "Energies are from the Fermi level, and states are counted down to −12 eV, or −17 for La 5d, C 2p, Se 4p and S 3p. A shell may have gaps between its marks, so its centre is a mean and needn't be a level. Weight in a distant band can pull a mark far out, and the centre too.", "Densities of states are of both spins, and are converged to about 5%, except beside narrow peaks and in dips. Those at the Fermi level are averaged over about 0.1 eV, so beside a steep edge they take in its tail.", "The rest of the states lies in shells that aren't named, such as most elements' outer s, or in no orbital, as between the atoms. Most metals' empty p shells aren't projected on, so their neighbours' counts and shares take in part of that weight.", "The d shell of La is wide enough to take in part of the neighbours' states, so its weight in the filled states and at the Fermi level can be too high.", "The f shell of La is empty in the free atom, so its count is mixed in from other states, and its weight in the filled states and at the Fermi level depends much on the projection.", "These states are calculated without spin–orbit coupling, which would split Se 4p."], "values": {"filled_shells": {"La 5d": {"electrons_per_atom": 2.0, "centre_eV": null, "lower_mark_eV": null, "upper_mark_eV": -0.4}, "La 4f": {"electrons_per_atom": 0.2, "centre_eV": -2.37, "lower_mark_eV": -4.8, "upper_mark_eV": -0.2}, "C 2p": {"electrons_per_atom": 3.2, "centre_eV": -1.43, "lower_mark_eV": -1.8, "upper_mark_eV": -1.1}, "Se 4p": {"electrons_per_atom": 4.4, "centre_eV": -4.19, "lower_mark_eV": -5.2, "upper_mark_eV": -3.5}, "S 3p": {"electrons_per_atom": 4.6, "centre_eV": -4.15, "lower_mark_eV": -5.1, "upper_mark_eV": -3.3}}, "states_at_the_fermi_level_per_eV_per_atom": 0.33, "mean_states_per_eV_per_atom_in_ranges_from_the_fermi_level": {"−1.5 to 0 eV": 0.49, "−0.3 to 0 eV": 0.36, "0 to 0.3 eV": 0.31, "0 to 1.5 eV": 0.56}, "shares_at_the_fermi_level_percent": {"La 5d": 75, "La 4f": 12, "C 2p": 4, "S 3p": 4, "Se 4p": 2, "the rest": 4}, "states_at_the_fermi_level_per_eV_per_atom_of_its_element": {"La 5d": 0.49, "La 4f": 0.076, "C 2p": 0.1, "Se 4p": 0.049, "S 3p": 0.052}}, "structure": {"cell": {"a": 7.139, "b": 4.096, "c": 7.267, "beta": 108.96}, "sites": [["La", "2m", 0.2412, 0, 0.7738], ["La", "2n", 0.2266, 0.5, 0.2206], ["C", "1a", 0, 0, 0], ["Se", "1f", 0, 0.5, 0.5], ["S", "1e", 0.5, 0.5, 0], ["S", "1g", 0.5, 0, 0.5]], "relaxed_in": "r²SCAN+rVV10", "starting_structure": "a calculated one from the Alexandria database"}, "ground_state": {"method": "r²SCAN+rVV10", "program": "our DFT code", "energy_above_hull_meV_per_atom": 38, "magnetic_order": "none"}, "notes_on_the_results": {"notes": ["Part of La 5d lies far down, among the s bands, which pull its lower mark down to −9.2 eV, and can pull its centre too, which comes out at −3.05 eV, so neither is given as a value.", "Within 1.5 eV of the Fermi level the density of states, per eV and atom and averaged over about 0.1 eV, is highest (1.96) at −1.45 eV. It stays above half of that from −1.63 to −1.27 eV, which reaches beyond those 1.5 eV. Within 1.5 eV of the Fermi level it is lowest (0.12) at −0.95 eV."]}, "run_times": {"this_property": ["Our DFT code, r²SCAN+rVV10 single point with density of states (8 atoms, 270 k-points, 1,600-point k-mesh for the density of states): 30 s on 16 vCPUs (AMD EPYC)."]}}